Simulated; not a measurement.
{"fragment": "Ru(PF3)5", "formula": "RuP5F15", "covered_by": "N*, 6 in the cell, or 3.8 a nm²", "face": "Ru(0001)", "about": "Part of a network of reactions for the thermal atomic layer deposition of Ru on itself. The slab was cut from the crystal at rev-vdW-DF2's lattice (a = 2.711, c = 4.276 Å), and is 6.4 Å thick, with its lowest 50% of atoms held. In rev-vdW-DF2's tests of this slab with Cl, CO and an adatom, a finer k-mesh than the energies' moved an energy of adsorption by up to 0.01 eV (0.5%), a wider cell (where the site was the same) by 0.01 eV (0.6%), and more held layers by 0.07 eV (3.3%), where the percentages are of those energies' mean size.", "method": "Plane-wave PAW DFT in our DFT code. rev-vdW-DF2 made the structures and vibrations, from starts that learned potentials proposed, and r²SCAN+rVV10, optB88-vdW and RPBE are single points on those structures. optB88-vdW is close kin to rev-vdW-DF2, so their agreement shows little. RPBE has no dispersion, so it binds large fragments too weakly, to the slab and to each other. A star marks what is adsorbed. Energies are electronic, with no zero-point energy unless they say so. PET-MAD ran with D3 dispersion. The slab is Ru100, with its lowest 50 atoms held, in a cell of 1.59 nm² by 27.5 Å, with a dipole correction. Its k-mesh is 2×2 shifted for structures and 3×3 shifted for energies, which are extrapolated from a Gaussian smearing of 0.2 eV. Each energy had a search for lower electronic states. rev-vdW-DF2's also tested for a magnet, and the other methods have spin only where it found one. In a bond or a structure the slab's atoms are marked (s) and the layer's (l), and z is from the slab's highest atom under the layer alone. Atoms count as bonded within 1.22 times the sum of their covalent radii plus 0.1 Å, and hollows of different stacking aren't told apart. Wavenumbers are with the slab held still, so by the reduced mass the stretch of a bond to one of its atoms is too low, by up to about half where that atom is much the lighter. The layer is held still too, so the stretch of a heavy atom's bond to one of its light atoms can be several times too low. The layer's copies are spectators, and whatever the equation names is added to them. Every structure has that same count, which stay whole on the slab but are arranged anew, and its energy is taken against the layer alone, as its own search arranged it, which needn't be the lowest way. What is added can squeeze the spectators into the rest of a small cell, which can cost more than on a wide face at this coverage. Only a metal atom that is added, bare or in a complex, may bond to spectators, and not if one of its ligands is their like. Any other bond to one counts as another species, and so as another step. Whether such a layer would form, or last at a process's temperature, isn't tested here.", "the_layer_alone_in_rev-vdW-DF2": {"copies_by_their_bonds": {"N to 3 Ru": 6}}, "known_errors": ["Against 9 binding energies of H, O and small molecules on Ru, Rh and Ir, derived from measurements, the mean absolute error was 0.33 eV (29% of the mean size) in rev-vdW-DF2, 0.49 (43%) in r²SCAN+rVV10, 0.33 (29%) in optB88-vdW and 0.29 (25%) in RPBE. In rev-vdW-DF2, all of them were too strong. RPBE's error is mostly that of NH₃ and two alkanes, which it binds too weakly or not at all. In rev-vdW-DF2, 7 differences between them of over 0.2 eV (0.61 on average) were 25% off, and 100% had the right sign. So rev-vdW-DF2 missed our pass mark (0.2 eV and 25%, with differences under 50% off and 85% right in sign). Trends between faces are barely tested. No measured case had a halogen, a precursor or a large ligand, or was on Mo or a compound.", "In all 26 whole reactions that were checked against tabulated enthalpies (of metal halides, carbonyls and RuO₄), all four methods put the way from the gaseous precursor to the film too far uphill, by a mean 1.6 to 1.9 eV a molecule (47% to 57% of the mean size). Their spread doesn't show this error, and how it's shared among the steps is unknown.", "That check is of clean faces. Among spectators only two values were checked, water's binding among O on Ru and CO's barrier to burning among O on Rh (with 0.44 of a layer, against the measured 0.5), and the mean absolute error was 0.18 eV (20% of the mean size) in rev-vdW-DF2, 0.33 (37%) in r²SCAN+rVV10, 0.18 (21%) in optB88-vdW and 0.27 (30%) in RPBE. These are too few for a pass.", "A lower arrangement may exist. A fragment that is no step's reactant has seldom had such a start.", "Of 161 random states and tops on covered faces, a search twice as long from another seed found one lower by over 0.1 eV for 29 (18%), by 1.12 eV at most, and only a higher one for 25. It found one for 1 of the 2 that had none.", "In 14 random cases with no spin in the narrower cells, VASP's r²SCAN+rVV10 gave the saddles' heights over their two ends within 0.008 eV of this program's on average (1.0% of their mean size), and 0.04 eV at worst."], "search": "The learned potential PET-MAD relaxed 56 starts, and then 32 changes to the lowest. The starts brought the free molecule down onto the layer or into a hole in it, or took its poses from the clean face, so a lower form may lie behind a barrier. Another learned potential relaxed the lowest again. DFT relaxed 3 of the proposed structures.", "reaction": "Ru(PF3)5(g) → Ru(PF3)5*", "its_energy_eV": {"covered": {"rev-vdW-DF2": -0.63, "r²SCAN+rVV10": -0.93, "optB88-vdW": -0.89, "RPBE": 0.41, "range": "1.34 eV, 187% of their mean size (0.30 eV without RPBE)", "signs": "differ, but only by RPBE's"}, "clean": {"rev-vdW-DF2": -0.51, "r²SCAN+rVV10": -0.79, "optB88-vdW": -0.74, "RPBE": 0.42}}, "rise_from_the_clean_face_eV": {"rev-vdW-DF2": -0.12, "r²SCAN+rVV10": -0.14, "optB88-vdW": -0.15, "RPBE": -0.01, "range": "0.14 eV, 133% of their mean size (0.03 eV without RPBE)", "signs": "too near zero to tell"}, "in_rev-vdW-DF2": {"bonded": "no bond to the slab", "bonded_on_the_clean_face": "no bond to the slab", "bonds_to_the_slab_Å": "none, and the nearest contact is 2.66 Å", "own_bonds_Å": {"Ru1–P3": 2.25, "F2–P3": 1.58, "P3–F4": 1.58, "P3–F5": 1.58, "Ru1–P7": 2.25, "F6–P7": 1.57, "P7–F8": 1.56, "P7–F9": 1.57, "Ru1–P11": 2.24, "F10–P11": 1.58, "P11–F12": 1.58, "P11–F13": 1.58, "Ru1–P15": 2.23, "F14–P15": 1.58, "P15–F16": 1.61, "P15–F17": 1.58, "Ru1–P19": 2.26, "F18–P19": 1.57, "P19–F20": 1.56, "P19–F21": 1.57}, "bader_charge_e": -0.07, "bader_charges_e": {"Ru1": -0.04, "F2": -0.81, "P3": 2.35, "F4": -0.79, "F5": -0.8, "F6": -0.79, "P7": 2.42, "F8": -0.79, "F9": -0.78, "F10": -0.79, "P11": 2.36, "F12": -0.79, "F13": -0.79, "F14": -0.79, "P15": 2.31, "F16": -0.82, "F17": -0.8, "F18": -0.78, "P19": 2.44, "F20": -0.79, "F21": -0.79}, "work_function_eV": {"the_layer_alone": 5.57, "with_it": 5.34}, "wavenumbers_cm-1": "5i 7 13 13 18 23 25 31 37 41 44 50 54 70 74 80 83 87 169 172 178 181 190 200 208 210 210 212 213 220 302 310 312 329 343 348 348 351 363 366 382 392 392 472 480 481 486 508 716 788 799 804 810 815 818 819 820 838 864 869 870 881 909", "to_the_nearest_spectators_Å": ["F20–N(l) 3.14", "F8–N(l) 3.20", "F2–N(l) 3.34"], "structure_Å": "Ru1 0.00 0.00 5.07; F2 -0.42 -2.74 3.21; P3 0.56 -2.00 4.20; F4 0.78 -3.22 5.18; F5 1.90 -2.15 3.39; F6 -2.62 -1.83 5.92; P7 -2.17 -0.61 5.04; F8 -2.82 -1.05 3.68; F9 -3.25 0.43 5.49; F10 -1.26 0.91 8.00; P11 -0.07 0.14 7.31; F12 -0.16 -1.17 8.18; F13 1.13 0.83 8.09; F14 -1.43 2.95 4.58; P15 -0.52 1.84 3.92; F16 -1.39 1.74 2.57; F17 0.62 2.79 3.37; F18 2.58 1.98 5.67; P19 2.18 0.60 5.06; F20 2.95 0.71 3.70; F21 3.20 -0.32 5.82; N(l) 1.39 0.24 1.01; N(l) -4.01 0.24 1.00; N(l) 1.39 -4.47 1.01"}, "run_times": ["a search for a fragment's layers with the learned potential PET-MAD (131 atoms): 2,166 s on 16 vCPUs (AMD EPYC).", "anneals by molecular dynamics, and relaxations with a learned potential, and not DFT (106 atoms): 131 s on one shared H100.", "relaxations with a learned potential, and not DFT, 2 runs (106 to 127 atoms): 1 to 2 s each on one shared H100.", "rev-vdW-DF2 relaxation of a slab in our DFT code, 7 runs (106 to 127 atoms): 86 to 1,064 s each on 16 vCPUs (AMD EPYC, Intel Xeon).", "rev-vdW-DF2 single point on a slab in our DFT code, with a search for lower electronic states, 3 runs (106 atoms): 66 to 1,703 s each on 16 vCPUs (AMD EPYC, Intel Xeon).", "a search for a fragment's poses with the learned potential PET-MAD (121 atoms): 1,424 s on 16 vCPUs (AMD EPYC).", "a search for a fragment's poses among spectators with the learned potential PET-MAD (127 atoms): 437 s on 16 vCPUs (AMD EPYC).", "r²SCAN+rVV10 single point on a slab in our DFT code, with a search for lower electronic states, 2 runs (106 to 127 atoms): 364 to 410 s each on 16 vCPUs (AMD EPYC).", "optB88-vdW single point on a slab in our DFT code, with a search for lower electronic states, 2 runs (106 to 127 atoms): 105 to 247 s each on 16 vCPUs (AMD EPYC, Intel Xeon).", "RPBE single point on a slab in our DFT code, with a search for lower electronic states, 2 runs (106 to 127 atoms): 99 to 127 s each on 16 vCPUs (AMD EPYC).", "a run of our DFT code that needed more memory (127 atoms): 345 s on 16 vCPUs (AMD EPYC).", "rev-vdW-DF2 single point on a slab in our DFT code, with a search for lower electronic states (127 atoms): 612 s on 32 vCPUs (Intel Xeon).", "rev-vdW-DF2 force constants of an adsorbate by finite differences in our DFT code, 4 runs (127 atoms): 1,341 to 1,988 s each on 16 vCPUs (AMD EPYC, Intel Xeon)."]}